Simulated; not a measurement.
{"material": "amorphous SiO₂/largely crystalline HfO₂ with an oxide layer of 75% Ta and 25% Ba", "family": "dipole layers between amorphous silica and largely crystalline hafnia", "design": {"dopant": "Ta", "codopant": "Ba", "share": 25}, "added_cations_1e14_per_cm2": {"Ba": 1.81, "Ta": 5.44}, "method": "Learned potentials made this structure. NEP89 quenched the two films, and PET-MAD relaxed them, and then, with every mass set to 25 u, melted the middle of the stack at 5000 K, held it at 3200 K for 4.5 ps, cooled it to 1400 K in 9 ps and then to 100 K, and relaxed it. r²SCAN at 500 eV (PAW, Γ point, dipole correction) then relaxed it for up to 12 steps, towards 0.12 eV/Å. Atoms tagged 0 stayed where the potentials put them, and those tagged 2 moved as one body. The undoped stacks' and crystalline oxides' values were calculated beforehand in the DFT code, with the same PAW files. A threshold shift is the vacuum step of a blank, which is the same stack with a layer of HfO₂, less this stack's.", "check_against_measurements": "This method missed its check: for six elements, differences between mean shifts were 0.32 V off, where 0.25 was allowed and predicting no change gives 0.44. That supports a large change's direction, and not its size. The other quantities are unchecked. No measured shift was compared for Ba.", "limits": "There is no silicon channel, gate metal or fixed charge, and the layer was put at the interface by hand. The potentials have no explicit long-range electrostatics. PET-MAD's energies favour large dipoles more than r²SCAN's do, so it probably exaggerates differences between layers. The slab's free faces can set its gap. The melt's height is fixed by an assumed volume for each oxide, which the added thickness mostly repeats.", "note": "This is one small glass. Its step scatters from glass to glass by 0.6 to 1.2 V, depending on the layer, so only the mean of many is a prediction. A state's shares are as the DFT code divides it among the atoms, and another division would give other shares.", "zero_of_the_shifts": "The blank only adds HfO₂ to HfO₂, which should shift nothing, yet its vacuum step lies 0.26 ± 0.05 V from that of the stack with no layer, for an unknown cause. So the zero of these shifts is unsure by about that much, and those from the blank were mostly more negative than the measured ones.", "threshold_shift_of_all_cells_V": {"mean": -0.51, "standard_error": 0.082, "cells": 127, "mean_from_the_stack_with_no_layer": -0.246}, "r2SCAN": {"vacuum_step_hafnia_less_silica_eV": -1.623, "slab_gap_eV": 3.866, "highest_filled_state_shares": {"Si": 0.02, "O": 0.97, "Hf": 0.01, "Ta": 0.01, "Ba": 0.0}, "lowest_empty_state_shares": {"Si": 0.01, "O": 0.36, "Hf": 0.07, "Ta": 0.56, "Ba": 0.0}, "threshold_shift_V": 0.231, "largest_force_left_eV_per_angstrom": 0.065, "dopants": {"Ba": {"effective_coordination_number": 5.43, "oxygen_bond_angstrom": 2.753, "share_of_its_oxygens_on_Si": 0.25, "share_of_its_oxygens_on_Hf": 0.5}, "Ta": {"effective_coordination_number": 4.51, "oxygen_bond_angstrom": 1.903, "share_of_its_oxygens_on_Si": 0.44, "share_of_its_oxygens_on_Hf": 0.41}}, "Si_O_Si_bridges": 42, "oxygens_on_one_Si": 12, "O_O_bonds": 0}, "structure_from_the_learned_potentials": {"cell_angstrom": [10.5, 10.5, 30.0], "elements": "Si O O O O O O O O O Si Si O Si O O O O O Si O O Si Si Si O O Si O O O O O Si Si Si Si O O O Si O Si O O Si O Si O O O O O O O Si Si O O Si O Si Si O O Si O O O O O Si Hf Hf O Hf Hf O O O Hf O Hf O O O O O O O O O O O Hf Hf O O O O O O O O O O O Hf O O O Hf O Hf Hf O Hf O O Hf O Hf Hf O O Hf O O Hf O O Hf Hf O Hf O O O Hf O Hf O O Hf O O Ta O O O O Ta O Ta O O O Ta Ta O O Ta O Ba Ba O O O O", "tags": "0100100000001111101000011001101000111101010101101010101100100110000111101112121222122222222111221122211212211212121112121222111221112121111212211111111111111111111111111", "positions_angstrom": [[1.001, 0.464, 6.365], [0.85, 9.412, 10.092], [0.733, 9.462, 5.739], [10.414, 1.648, 6.024], [2.395, 8.873, 12.259], [9.079, 9.995, 8.703], [3.467, 5.588, 7.578], [7.79, 6.24, 5.377], [2.524, 7.428, 5.752], [0.857, 7.606, 7.69], [3.625, 1.691, 6.829], [9.263, 5.832, 5.96], [9.874, 5.17, 11.806], [5.422, 9.947, 11.878], [5.439, 4.69, 13.754], [7.181, 3.35, 15.188], [7.813, 4.292, 12.678], [1.061, 4.887, 7.927], [0.283, 10.294, 12.508], [0.24, 6.236, 8.32], [2.949, 3.075, 7.316], [9.174, 3.035, 8.057], [0.988, 7.881, 6.088], [8.303, 5.173, 11.453], [1.925, 6.368, 14.018], [4.939, 6.402, 5.429], [7.831, 2.153, 5.999], [7.426, 1.769, 11.806], [0.491, 6.388, 9.896], [4.55, 7.909, 7.51], [4.549, 2.067, 10.208], [6.599, 3.22, 8.057], [0.977, 0.293, 7.971], [2.572, 4.368, 8.19], [6.718, 3.733, 13.691], [0.018, 0.042, 9.244], [0.409, 6.346, 11.496], [7.605, 8.832, 10.456], [10.41, 6.859, 5.368], [5.725, 8.367, 12.165], [3.802, 6.824, 6.544], [7.55, 2.379, 10.309], [9.294, 2.764, 6.433], [8.102, 4.759, 9.89], [5.089, 1.95, 6.161], [6.648, 7.667, 11.029], [2.861, 4.051, 9.75], [7.906, 3.385, 9.034], [3.623, 3.665, 12.266], [3.947, 0.714, 8.062], [4.39, 9.113, 15.667], [9.305, 6.053, 7.584], [6.805, 0.272, 11.798], [6.349, 5.993, 7.539], [1.687, 6.049, 12.436], [3.276, 2.92, 10.868], [7.565, 9.588, 9.033], [6.233, 4.165, 5.602], [10.44, 7.816, 11.962], [6.339, 5.727, 5.933], [6.504, 0.295, 8.807], [4.948, 0.705, 9.339], [0.902, 9.078, 11.655], [2.498, 0.951, 5.918], [7.126, 8.416, 8.014], [6.422, 2.822, 6.47], [9.533, 4.225, 5.708], [7.598, 6.583, 11.686], [5.72, 7.096, 9.832], [3.337, 7.186, 14.121], [4.651, 10.042, 10.452], [5.906, 7.376, 8.244], [2.008, 3.242, 20.39], [8.273, 0.087, 19.914], [3.382, 2.126, 14.584], [8.846, 7.031, 24.204], [5.518, 2.976, 20.474], [1.842, 8.285, 22.619], [3.731, 4.35, 20.964], [1.845, 0.31, 22.814], [3.594, 9.697, 23.103], [5.344, 8.285, 22.621], [8.81, 3.379, 20.344], [0.098, 5.881, 24.627], [3.594, 3.074, 24.574], [8.845, 5.558, 22.818], [0.095, 8.321, 24.576], [5.343, 3.034, 22.618], [7.091, 3.073, 24.574], [7.094, 8.323, 24.579], [3.596, 0.634, 24.628], [5.356, 4.201, 18.788], [9.655, 1.465, 20.21], [6.829, 9.587, 21.012], [3.595, 4.446, 23.103], [0.095, 9.696, 23.106], [9.284, 3.298, 18.412], [6.295, 2.058, 17.373], [0.095, 3.072, 24.572], [7.094, 0.634, 24.632], [1.845, 3.036, 22.618], [7.072, 4.259, 21.038], [4.821, 9.566, 18.621], [3.595, 5.883, 24.63], [1.972, 9.362, 18.775], [8.844, 8.285, 22.621], [5.347, 0.31, 22.814], [1.732, 1.318, 15.585], [4.545, 10.336, 13.187], [5.344, 5.56, 22.814], [3.584, 7.142, 20.361], [7.094, 9.696, 23.108], [0.809, 7.168, 14.882], [1.846, 7.03, 24.201], [3.136, 0.46, 18.833], [3.12, 0.972, 17.0], [7.832, 6.982, 18.077], [8.844, 0.309, 22.818], [8.676, 5.889, 19.588], [5.345, 1.781, 24.201], [3.826, 1.912, 20.135], [8.844, 1.781, 24.203], [5.344, 7.031, 24.204], [7.093, 5.884, 24.628], [3.581, 9.656, 20.97], [5.192, 8.504, 20.479], [5.888, 7.196, 19.032], [0.095, 0.633, 24.628], [1.846, 1.782, 24.201], [0.159, 4.045, 20.957], [3.833, 6.726, 17.412], [10.234, 1.551, 18.094], [7.093, 4.447, 23.103], [8.545, 0.395, 18.014], [0.096, 4.446, 23.102], [4.537, 4.066, 16.036], [9.085, 9.295, 14.814], [0.692, 6.844, 20.155], [9.416, 7.37, 20.729], [1.847, 5.56, 22.811], [1.834, 8.408, 20.465], [3.591, 8.324, 24.573], [8.844, 3.035, 22.619], [3.899, 5.584, 19.132], [7.095, 1.791, 20.202], [6.348, 2.348, 12.909], [0.281, 1.601, 12.132], [8.508, 8.498, 19.406], [2.234, 4.549, 18.869], [1.98, 2.026, 11.253], [0.014, 9.278, 21.015], [3.317, 9.071, 13.961], [0.827, 2.059, 13.848], [4.932, 8.238, 17.244], [0.685, 2.602, 16.636], [1.479, 1.682, 19.216], [8.891, 1.834, 12.482], [3.736, 3.858, 14.193], [6.172, 3.785, 16.892], [1.825, 9.761, 14.804], [10.236, 1.278, 10.216], [10.439, 8.784, 15.799], [7.383, 5.286, 17.155], [7.05, 0.39, 15.599], [0.282, 5.07, 17.16], [9.595, 7.615, 17.022], [0.323, 0.004, 16.64], [2.203, 4.908, 14.687], [6.707, 8.201, 16.744]]}, "structure_after_r2SCAN": {"cell_angstrom": [10.5, 10.5, 30.0], "elements": "Si O O O O O O O O O Si Si O Si O O O O O Si O O Si Si Si O O Si O O O O O Si Si Si Si O O O Si O Si O O Si O Si O O O O O O O Si Si O O Si O Si Si O O Si O O O O O Si Hf Hf O Hf Hf O O O Hf O Hf O O O O O O O O O O O Hf Hf O O O O O O O O O O O Hf O O O Hf O Hf Hf O Hf O O Hf O Hf Hf O O Hf O O Hf O O Hf Hf O Hf O O O Hf O Hf O O Hf O O Ta O O O O Ta O Ta O O O Ta Ta O O Ta O Ba Ba O O O O", "tags": "0100100000001111101000011001101000111101010101101010101100100110000111101112121222122222222111221122211212211212121112121222111221112121111212211111111111111111111111111", "positions_angstrom": [[1.001, 0.464, 6.365], [0.846, 9.41, 10.085], [0.733, 9.462, 5.739], [10.414, 1.648, 6.024], [2.433, 8.865, 12.218], [9.079, 9.995, 8.703], [3.467, 5.588, 7.578], [7.79, 6.24, 5.377], [2.524, 7.428, 5.752], [0.857, 7.606, 7.69], [3.625, 1.691, 6.829], [9.263, 5.832, 5.96], [9.908, 5.196, 11.792], [5.448, 9.97, 11.858], [5.501, 4.722, 13.727], [7.165, 3.27, 15.155], [7.918, 4.333, 12.761], [1.061, 4.887, 7.927], [0.349, 10.33, 12.505], [0.24, 6.236, 8.32], [2.949, 3.075, 7.316], [9.174, 3.035, 8.057], [0.988, 7.881, 6.088], [8.328, 5.181, 11.481], [1.992, 6.396, 13.953], [4.939, 6.402, 5.429], [7.831, 2.153, 5.999], [7.466, 1.763, 11.771], [0.48, 6.422, 9.886], [4.55, 7.909, 7.51], [4.582, 2.084, 10.187], [6.599, 3.22, 8.057], [0.977, 0.293, 7.971], [2.572, 4.368, 8.19], [6.755, 3.734, 13.662], [0.021, 0.036, 9.238], [0.432, 6.376, 11.482], [7.609, 8.825, 10.454], [10.41, 6.859, 5.368], [5.728, 8.386, 12.163], [3.802, 6.824, 6.544], [7.586, 2.338, 10.268], [9.294, 2.764, 6.433], [8.096, 4.737, 9.927], [5.089, 1.95, 6.161], [6.649, 7.666, 11.032], [2.867, 4.063, 9.742], [7.906, 3.385, 9.034], [3.68, 3.721, 12.214], [3.947, 0.714, 8.062], [4.48, 9.152, 15.58], [9.305, 6.053, 7.584], [6.843, 0.27, 11.795], [6.349, 5.993, 7.539], [1.736, 6.07, 12.378], [3.316, 2.938, 10.845], [7.565, 9.588, 9.033], [6.233, 4.165, 5.602], [10.467, 7.84, 11.971], [6.339, 5.727, 5.933], [6.504, 0.295, 8.807], [4.956, 0.714, 9.33], [0.936, 9.097, 11.649], [2.498, 0.951, 5.918], [7.126, 8.416, 8.014], [6.422, 2.822, 6.47], [9.533, 4.225, 5.708], [7.592, 6.58, 11.699], [5.723, 7.098, 9.834], [3.415, 7.186, 14.057], [4.669, 10.05, 10.439], [5.906, 7.376, 8.244], [2.114, 3.319, 20.265], [8.468, 0.132, 19.901], [3.467, 2.16, 14.491], [8.934, 7.112, 24.066], [5.657, 3.03, 20.343], [1.93, 8.367, 22.482], [3.821, 4.438, 20.844], [1.934, 0.392, 22.676], [3.683, 9.779, 22.965], [5.433, 8.367, 22.484], [8.914, 3.468, 20.215], [0.186, 5.963, 24.49], [3.683, 3.156, 24.437], [8.933, 5.64, 22.68], [0.183, 8.402, 24.438], [5.432, 3.116, 22.48], [7.179, 3.155, 24.436], [7.183, 8.405, 24.441], [3.684, 0.716, 24.49], [5.44, 4.316, 18.71], [9.823, 1.568, 20.11], [6.918, 9.674, 20.888], [3.684, 4.528, 22.965], [0.183, 9.777, 22.968], [9.37, 3.345, 18.277], [6.336, 2.129, 17.449], [0.184, 3.154, 24.435], [7.182, 0.715, 24.495], [1.934, 3.117, 22.48], [7.159, 4.356, 20.902], [4.927, 9.638, 18.491], [3.684, 5.965, 24.493], [2.068, 9.462, 18.634], [8.932, 8.367, 22.484], [5.435, 0.391, 22.676], [1.817, 1.35, 15.492], [4.555, 10.394, 13.135], [5.432, 5.642, 22.677], [3.658, 7.254, 20.246], [7.183, 9.778, 22.97], [0.877, 7.209, 14.801], [1.935, 7.112, 24.064], [3.261, 0.547, 18.716], [3.228, 1.016, 16.875], [7.909, 7.019, 17.967], [8.932, 0.391, 22.681], [8.797, 5.907, 19.463], [5.434, 1.863, 24.064], [3.945, 2.008, 20.012], [8.933, 1.863, 24.065], [5.433, 7.113, 24.066], [7.182, 5.966, 24.49], [3.669, 9.761, 20.828], [5.284, 8.602, 20.348], [5.975, 7.26, 18.933], [0.184, 0.715, 24.491], [1.934, 1.864, 24.064], [0.263, 4.143, 20.829], [3.898, 6.788, 17.316], [10.348, 1.615, 18.007], [7.182, 4.528, 22.965], [8.658, 0.43, 17.997], [0.184, 4.528, 22.965], [4.564, 4.095, 16.005], [9.138, 9.315, 14.74], [0.794, 6.946, 19.965], [9.518, 7.385, 20.603], [1.936, 5.642, 22.674], [1.917, 8.512, 20.32], [3.679, 8.406, 24.436], [8.932, 3.117, 22.482], [3.973, 5.672, 19.049], [7.263, 1.856, 20.173], [6.37, 2.412, 12.8], [0.321, 1.628, 12.098], [8.562, 8.506, 19.333], [2.332, 4.617, 18.749], [2.035, 2.021, 11.23], [0.075, 9.376, 20.864], [3.388, 9.079, 13.902], [0.877, 2.125, 13.794], [5.028, 8.274, 17.144], [0.819, 2.65, 16.555], [1.609, 1.762, 19.093], [8.922, 1.843, 12.46], [3.788, 3.9, 14.142], [6.204, 3.826, 16.853], [1.902, 9.774, 14.75], [10.267, 1.289, 10.197], [10.509, 8.83, 15.707], [7.436, 5.319, 17.048], [7.182, 0.448, 15.667], [0.407, 5.141, 17.042], [9.675, 7.666, 16.941], [0.364, 0.071, 16.526], [2.236, 4.936, 14.635], [6.804, 8.214, 16.633]]}, "run_times": ["melt and quench of 2 cells with the learned potential PET-MAD, 64 runs (169 atoms): 2,035 to 5,130 s each on 4 vCPUs (AMD EPYC, Intel Xeon).", "r²SCAN relaxation, 128 runs (169 atoms): 124 to 1,449 s each on 16 vCPUs (AMD EPYC, Intel Xeon).", "HSE06 single point, 4 runs (169 atoms): 440 to 736 s each on 16 vCPUs (AMD EPYC, Intel Xeon)."]}